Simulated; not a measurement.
{"compound": "Ti(C11H19N2)3(C4H6N3)", "formula": "C37H63N9Ti", "g_per_mol": 681.8, "ligands_with_charges_guessed_from_their_bond_lengths": {"C11H19N2": "CC(C)(C)c1cc(C(C)(C)C)[n-]n1, bound by 2 N", "C4H6N3": "Cc1n[n-]c(C)n1, bound by 1 N"}, "crystal": "The start is a measured structure (at 295 K, Carlos Yélamos et al., 2001, doi:10.1021/ic0109389; COD 4320678). Some of its sites were disordered, and only one of each was kept. As it's used here, it's in P2_1/c and is made of molecules, with 4 C37H63N9Ti in a primitive cell.", "method": "Plane-wave PAW DFT in VASP 6.6.1, at 520 eV, without spin–orbit coupling. rev-vdW-DF2 relaxed the crystal, with its cell and in its starting symmetry unless a mode at Γ proved clearly unstable, and the free molecule. r²SCAN-D4, r²SCAN+rVV10 and, in all but the dearest crystals, PBE0-D4 are single points on those structures. The compound is taken to stay this crystal and to evaporate whole: melting, other crystal forms, the loss of a ligand and decomposition weren't calculated, so a value doesn't show that it can be sublimed. Each molecule is in a cube that keeps it over 9 Å from its images, with a dipole correction. The crystal's k-mesh is 2×2×1 for its energies, in a primitive cell of 10.0×10.8×36.2 Å, and repeats over at least 10.5 Å for its relaxation. This crystal has no PBE0-D4, as it would probably have taken over 10 hours on the one machine of 32 CPUs that a run has. No larger or smaller molecule was tried in the vapour. Its vibrations weren't calculated, so it has no vapour pressure, and the crystal's stability is untested.", "known_errors": ["In a check against measurements, rev-vdW-DF2 met our marks for enthalpies and temperatures, but missed our mark for changes between like compounds. They're mostly halides, carbonyls, cyclopentadienyls and β-diketonates, with no amide or alkoxide. Some vibrations, single points and gases' shapes were redone after its first scores.", "On 69 measured crystals the enthalpy's mean error was 13% in rev-vdW-DF2, 13% in r²SCAN-D4, 19% in r²SCAN+rVV10 and 11% in PBE0-D4, with biases of +8%, +3%, +17% and +3%. Part of that is the measurements', as two of one compound differ by 13% on average, in the 39 that have several. In rev-vdW-DF2 the change between 92 like pairs was off by 14 kJ/mol (81% of its mean size), with the right sign in 40 of the 53 changes of 10 kJ/mol or more.", "On 29, the kelvins at which a measured pressure is reached were off by 8%, 12%, 8% and 12%, in that order of methods, and the pressures by a mean 1.0, 1.6, 1.0 and 1.7 powers of ten. For the 16 metal-organics, hypothetical packings included, log10 of the calculated pressure over the measured one averaged +1.2, +1.9, +0.1 and +2.4, and 9 M(acac)3's entropies of sublimation were 12 to 20% too high, which r²SCAN+rVV10's high enthalpies offset.", "Hypothetical packings were off by 24% in 25 enthalpies and 15% in 6 temperatures, in rev-vdW-DF2. The worst temperature, ZrBr4's, was off by -44%.", "A second DFT program, our DFT code, repeated 44 early crystals' static energies on the same structures. It differed by a mean 1.5% in r²SCAN+rVV10, but was always lower in rev-vdW-DF2: by 4 to 7% for compounds with carbon, and by up to 18% for halides.", "In small crystals, 680 eV (six tested) or finer grids (five) moved the static energies by 0.6% at most. Another 3 Å on the least vacuum and the mesh's least repeat (eleven) moved them by up to 0.3%, or 2% in SbI3. A larger cell for the vibrations moved six crystals' entropies by up to 1.6%, and their lowest optical modes by up to 7%, but in 39 whose first cell had forces of over 0.04 eV/Å it moved the entropy by up to 6%, and in 17 of those a low mode by 10 to 58%. ", "For a random 30 early molecules of over 35 atoms, a longer search of the gas's shapes, from another seed, gained at most 0.6 kJ/mol (0.3% of the static energy). "], "spin": {"net_unpaired_electrons": "0", "about": "No other spin of the crystal's own molecule was calculated."}, "sublimation": [{"change": "Ti(C11H19N2)3(C4H6N3), crystal → Ti(C11H19N2)3(C4H6N3), gas", "static_energy_kJ_per_mol": {"rev-vdW-DF2": 188.1, "r²SCAN-D4": 162.3, "r²SCAN+rVV10": 194.7, "range": "32.4 kJ/mol, 18% of their mean size"}, "enthalpy_at_298_K_kJ_per_mol_guessed_as_2RT_less": {"rev-vdW-DF2": 183.2, "r²SCAN-D4": 157.4, "r²SCAN+rVV10": 189.7, "range": "32.3 kJ/mol, 18% of their mean size"}}], "parts_of_the_first_static_energy_kJ_per_mol": {"parting_the_rigid_molecules_in_rev-vdW-DF2": 206.0, "their_relaxing_in_the_gas_in_rev-vdW-DF2": -17.9, "the_D4_term_of_r²SCAN-D4": 122.4}, "in_rev-vdW-DF2": {"mean_bonds_Å": {"measured": {"Ti–N": 2.017}, "relaxed_crystal": {"Ti–N": 2.042}, "gas": {"Ti–N": 2.04}}, "crystal": {"density_g_per_cm3": 1.17, "short_contacts_between_molecules_Å": {"N···H": 2.51, "H···H": 2.14, "C···H": 2.77}, "space_group": "P2_1/c", "hall_symbol": "-P 2ybc", "cell_Å_and_degrees": [9.955, 36.167, 13.739, 90.0, 128.527, 90.0], "fractional_sites": "Ti 0.8082 0.8656 0.1027; N 0.3452 0.8082 0.9593; N 0.5840 0.8299 0.1410; N 0.5840 0.8408 0.0453; N 0.8188 0.9002 0.2259; N 0.9194 0.9145 0.1995; N 0.0202 0.8360 0.2296; N 0.9099 0.8143 0.1264; N 0.7987 0.8790 0.9571; N 0.6694 0.8979 0.9448; C 0.9341 0.9523 0.3330; C 0.1300 0.7793 0.2724; C 0.6746 0.9156 0.7922; C 0.4382 0.8110 0.0855; C 0.4397 0.8272 0.9375; C 0.8260 0.9226 0.3079; C 0.9909 0.9462 0.2622; C 0.1549 0.8152 0.3194; C 0.9734 0.7799 0.1495; C 0.8059 0.8895 0.8659; C 0.5924 0.9204 0.8465; C 0.3800 0.7966 0.1554; C 0.3910 0.8320 0.8114; C 0.5376 0.9106 0.2493; C 0.7974 0.8764 0.4275; C 0.7622 0.9441 0.4481; C 0.2856 0.9724 0.3755; C 0.1143 0.9531 0.1515; C 0.0268 0.0089 0.2070; C 0.4172 0.8015 0.5352; C 0.2246 0.8544 0.4950; C 0.4001 0.8584 0.4221; C 0.9864 0.7370 0.0118; C 0.8697 0.7156 0.1195; C 0.7026 0.7610 0.9434; C 0.1187 0.8878 0.9669; C 0.9003 0.8827 0.7350; C 0.9384 0.8308 0.8719; C 0.5190 0.9863 0.8386; C 0.3988 0.9382 0.8963; C 0.2939 0.9423 0.6762; C 0.7313 0.9137 0.3581; C 0.1041 0.9698 0.2492; C 0.2987 0.8320 0.4430; C 0.8831 0.7488 0.0559; C 0.9391 0.8730 0.8588; C 0.4509 0.9463 0.8141; H 0.9675 0.9756 0.3945; H 0.2108 0.7552 0.3224; H 0.6420 0.9292 0.7094; H 0.4685 0.8060 0.2525; H 0.3747 0.7662 0.1545; H 0.2503 0.8068 0.1143; H 0.3373 0.8060 0.7589; H 0.5011 0.8400 0.8157; H 0.2909 0.8534 0.7579; H 0.5132 0.8881 0.1863; H 0.4864 0.9365 0.1959; H 0.4674 0.9045 0.2855; H 0.7757 0.8543 0.3640; H 0.7286 0.8694 0.4640; H 0.9357 0.8780 0.5068; H 0.6908 0.9376 0.4830; H 0.7180 0.9713 0.4019; H 0.8995 0.9463 0.5290; H 0.2815 0.9851 0.4466; H 0.3692 0.9897 0.3668; H 0.3448 0.9449 0.4089; H 0.1694 0.9251 0.1783; H 0.9860 0.9511 0.0600; H 0.1960 0.9703 0.1413; H 0.8967 0.0078 0.1168; H 0.1069 0.0264 0.1957; H 0.0182 0.0222 0.2752; H 0.5218 0.8139 0.6257; H 0.4753 0.7854 0.5018; H 0.3456 0.7823 0.5498; H 0.3306 0.8667 0.5852; H 0.1480 0.8366 0.5091; H 0.1414 0.8770 0.4315; H 0.3140 0.8796 0.3527; H 0.4598 0.8434 0.3881; H 0.5020 0.8725 0.5099; H 0.1166 0.7280 0.0911; H 0.9986 0.7597 0.9643; H 0.9211 0.7137 0.9459; H 0.8007 0.6927 0.0526; H 0.7996 0.7233 0.1544; H 0.9977 0.7056 0.1988; H 0.7072 0.7854 0.8976; H 0.6229 0.7678 0.9712; H 0.6403 0.7384 0.8749; H 0.2155 0.8755 0.9619; H 0.1253 0.9181 0.9632; H 0.1521 0.8802 0.0573; H 0.9981 0.8702 0.7315; H 0.9017 0.9128 0.7232; H 0.7742 0.8719 0.6557; H 0.8130 0.8190 0.7946; H 0.9623 0.8237 0.9594; H 0.0393 0.8180 0.8724; H 0.6338 0.9898 0.9365; H 0.5538 0.9936 0.7789; H 0.4198 0.0058 0.8191; H 0.3501 0.9098 0.8826; H 0.2968 0.9575 0.8727; H 0.5083 0.9415 0.9958; H 0.3276 0.9467 0.6143; H 0.1958 0.9629 0.6520; H 0.2357 0.9146 0.6563"}, "gas": {"Ti(C11H19N2)3(C4H6N3)": {"search": "The learned potential OrbMol-v2 relaxed 40 shaken starts, with any groups turned, and no other isomer tried. DFT relaxed the shape that it has in the crystal's start, and the potential's lowest. They ended within 0.3 kJ/mol.", "ligand_atoms_at_bonding_distance": "Ti has 8 N", "dipole_D": 4.66, "structure_Å": "Ti -0.249 -0.119 0.097; N -3.125 -1.796 2.730; N -1.187 -2.164 1.632; N -1.577 -0.860 1.446; N 1.287 -0.250 1.408; N 1.668 0.627 0.436; N 0.418 -1.323 -1.390; N -0.932 -1.478 -1.262; N -1.008 1.453 -0.899; N -0.875 1.823 0.416; C 3.276 0.553 1.970; C -0.209 -2.985 -2.720; C -1.283 3.650 -0.784; C -2.137 -2.684 2.411; C -2.747 -0.672 2.113; C 2.248 -0.316 2.359; C 2.867 1.138 0.747; C 0.888 -2.232 -2.273; C -1.346 -2.481 -2.047; C -1.250 2.550 -1.651; C -1.018 3.150 0.515; C -2.111 -4.097 2.882; C -3.514 0.604 2.136; C 0.830 -0.831 4.336; C 2.009 -2.677 3.088; C 3.329 -1.050 4.481; C 4.796 1.484 -0.786; C 2.628 2.692 -1.192; C 4.067 3.316 0.770; C 3.169 -2.372 -1.297; C 2.760 -1.063 -3.410; C 2.637 -3.571 -3.443; C -3.271 -2.976 -3.544; C -2.826 -4.388 -1.503; C -3.677 -2.044 -1.243; C -2.651 1.517 -3.421; C -0.188 1.827 -3.785; C -1.710 3.829 -3.742; C 0.063 5.091 1.624; C -0.278 2.950 2.891; C -2.256 4.394 2.285; C 2.110 -1.213 3.564; C 3.579 2.153 -0.115; C 2.357 -2.315 -2.606; C -2.777 -2.959 -2.086; C -1.448 2.441 -3.144; C -0.874 3.885 1.827; H 4.198 0.751 2.508; H -0.185 -3.815 -3.419; H -1.456 4.687 -1.057; H -2.070 -4.141 3.982; H -1.234 -4.616 2.472; H -3.023 -4.630 2.570; H -4.588 0.383 2.194; H -3.310 1.208 1.241; H -3.251 1.208 3.021; H -0.060 -0.944 3.700; H 0.881 0.214 4.683; H 0.712 -1.483 5.217; H 2.918 -2.969 2.537; H 1.138 -2.808 2.429; H 1.900 -3.348 3.956; H 3.225 -1.706 5.359; H 3.425 -0.013 4.842; H 4.261 -1.325 3.962; H 5.493 1.086 -0.032; H 5.340 2.215 -1.407; H 4.480 0.650 -1.431; H 2.265 1.881 -1.841; H 1.746 3.177 -0.743; H 3.150 3.431 -1.820; H 3.223 3.801 1.284; H 4.578 4.072 0.153; H 4.776 2.967 1.536; H 4.247 -2.430 -1.522; H 2.890 -3.255 -0.701; H 2.991 -1.477 -0.681; H 3.836 -1.091 -3.650; H 2.556 -0.149 -2.832; H 2.195 -1.003 -4.354; H 2.087 -3.549 -4.397; H 2.351 -4.484 -2.898; H 3.711 -3.634 -3.675; H -2.648 -3.633 -4.172; H -3.247 -1.965 -3.980; H -4.308 -3.346 -3.589; H -3.862 -4.763 -1.507; H -2.455 -4.392 -0.466; H -2.206 -5.081 -2.093; H -3.640 -1.003 -1.599; H -3.375 -2.055 -0.185; H -4.720 -2.393 -1.305; H -2.824 1.432 -4.506; H -2.463 0.510 -3.018; H -3.568 1.910 -2.953; H -0.335 1.710 -4.871; H 0.027 0.836 -3.357; H 0.690 2.471 -3.623; H -0.863 4.509 -3.561; H -2.618 4.284 -3.316; H -1.852 3.746 -4.831; H -0.342 5.798 0.883; H 0.190 5.633 2.575; H 1.056 4.765 1.278; H -0.917 2.070 3.060; H -0.175 3.491 3.845; H 0.717 2.586 2.588; H -2.698 5.068 1.534; H -2.161 4.950 3.232; H -2.953 3.558 2.444"}}}, "run_times": ["r²SCAN single point on a molecule, to choose its spin, in VASP (110 atoms): 264 s on 32 vCPUs (Intel Xeon).", "rev-vdW-DF2 relaxation of a crystal and its cell in VASP, 3 runs (440 atoms): 5,411 to 11,418 s each on 32 vCPUs (AMD EPYC).", "single points on a crystal, up to r²SCAN+rVV10, in VASP (440 atoms): 8,777 s on 32 vCPUs (AMD EPYC).", "rev-vdW-DF2 single point on a molecule in its crystal's shape, in VASP (110 atoms): 213 s on 32 vCPUs (AMD EPYC).", "a search of a molecule's shapes, with the learned potential OrbMol-v2 (110 atoms): 1,086 s on 8 vCPUs (AMD EPYC).", "rev-vdW-DF2 relaxation of a molecule in VASP, 2 runs (110 atoms): 2,507 to 3,111 s each on 32 vCPUs (AMD EPYC).", "single points on a molecule, up to r²SCAN+rVV10, in VASP (110 atoms): 932 s on 32 vCPUs (Intel Xeon).", "single points on a molecule, up to PBE0, in VASP (110 atoms): 2,336 s on 32 vCPUs (AMD EPYC)."]}